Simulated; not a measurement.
{"formula": "Mn3F10", "space_group": "P-1", "property": "refractive index and optical absorption", "method": {"name": "r²SCAN+U by independent particles, moved to HSE06's gap, without excitons, local fields, phonons or spin–orbit coupling", "program": "dft", "known_error": "We have no test on magnets, and in our tests on 54 other crystals with direct gaps over 1.2 eV, it missed the refractive index measured below the gap by 3% on average."}, "notes": ["HSE06 can hold up moments and open a false gap in a compound that is really a metal, as many with one d electron or a mixed valence are.", "The onsets share the error of HSE06's gap. In our tests on 44 magnetic insulators of 3d metals, HSE06 missed the measured gap, mostly an edge of absorption, by 0.7 eV on average, and was usually too wide.", "The remaining notes are on the crystal's structure and ground state.", "In our tests on five chlorides and bromides, the gap in r²SCAN with a U was up to 1.5 eV too narrow. We have tested no fluoride, whose gap may be several eV too narrow.", "r²SCAN+U can choose the wrong magnetic order, or give one to a crystal that really has none."], "caution": "Some of these results are doubtful; see the notes after them.", "structure": {"cell": {"a": 6.231, "b": 7.494, "c": 9.498, "alpha": 111.33, "beta": 108.66, "gamma": 92.2}, "sites": [["Mn", "2i", 0.0688, 0.4845, 0.662], ["Mn", "2i", 0.1933, 0.0288, 0.8817], ["Mn", "2i", 0.2547, 0.9845, 0.4941], ["F", "1a", 0, 0, 0], ["F", "1d", 0.5, 0, 0], ["F", "2i", 0.0081, 0.2057, 0.5456], ["F", "2i", 0.0945, 0.5471, 0.2318], ["F", "2i", 0.1142, 0.9648, 0.2867], ["F", "2i", 0.1149, 0.7472, 0.759], ["F", "2i", 0.1952, 0.507, 0.508], ["F", "2i", 0.2519, 0.2767, 0.9776], ["F", "2i", 0.3314, 0.0245, 0.7079], ["F", "2i", 0.3284, 0.4686, 0.7847], ["F", "2i", 0.5123, 0.8223, 0.4625]], "relaxed_in": "r²SCAN+U (U = 1.7 eV on Mn)", "starting_structure": "a calculated one from the Materials Project"}, "values": {"refractive_index_at_long_wavelengths": 1.68, "electronic_permittivity": 2.81, "refractive_index_at_589_nm": 1.82, "refractive_index_at_589_nm_by_polarisation": {"at 26° from b": 1.62, "at 12° from a": 1.75, "at 20° from c": 2.07}, "birefringence_at_long_wavelengths": 0.208, "birefringence_at_589_nm": 0.458, "abbe_number": null, "onset_of_direct_absorption_at_1_per_μm_eV": 1.96, "onset_above_band_gap_eV": 0.28, "onset_of_direct_absorption_at_10_per_μm_eV": 2.46, "direct_absorption_at_589_nm_per_μm": 3.7, "efficiency_of_an_ideal_solar_cell_0.5_μm_thick_by_direct_absorption_percent": 22.2}, "ground_state": {"method": "r²SCAN+U", "program": "dft", "energy_above_hull_meV_per_atom": 89, "magnetic_order": "antiferromagnetic"}, "notes_on_the_results": {"notes": ["Every transition is moved up by 1.30 eV, which makes the least direct gap 1.74 eV, as in HSE06. The band gap in HSE06 is 1.68 eV, and without phonons nothing is absorbed between the two.", "The transition across r²SCAN+U's least direct gap is forbidden or nearly so: its Kane energy 2|p|²/m is under 0.01 eV. No transition at that point up to 3.0 eV higher has a mean Kane energy of 1 eV.", "Some polarisation reaches 1 per μm at 1.81 eV, and at 3.30 eV all of them do, a spread of 1.48 eV. The first polarisation lies at 25° from a and the last at 27° from b, 62° apart.", "Up to 9 eV, the mean ε₂, smoothed by 0.1 eV, has 6 peaks, of which the lowest in energy and the most prominent are 1.4 at 2.6 eV, 2.2 at 6.3 eV, 3.0 at 7.4 eV and 2.7 at 7.8 eV.", "Light of 589 nm lies above the direct gap, so the index there is the real part of a complex one, which we haven't tested and which can change fast with the wavelength. The mean index doesn't rise from 656 nm to 486, where it is 1.84 and 1.75, so it has no Abbe number.", "Sunlight (AM1.5G) offers 23.1 mA/cm² above the band gap of 1.68 eV, of which a film 500 nm thick on a mirror, with no reflection at its front, absorbs 17.5 by direct transitions. With only the radiative loss of a perfect absorber with that gap, a film's efficiency would be 22.2%. That is as uncertain as the absorption near the edge.", "The shift exceeds the gap that it corrects, so the strength of the absorption near the edge is uncertain. Where that absorption is strong, the index is uncertain too, even at long wavelengths. In a magnet one shift for all transitions is crude, and those within an ion's own shell, which colour many such crystals, are missing."]}, "run_times": {"this_property": ["HSE06 single point with band energies (52 atoms, 8 k-points, bands at 4 k-points, spin-polarised): 86 s on 32 vCPUs (AMD EPYC).", "r²SCAN+U single point with independent-particle optics (52 atoms, 56 k-points, 451 bands, k·p interpolation between the k-points, spin-polarised): 6.5 min on 16 vCPUs (AMD EPYC).", "r²SCAN+U single point with independent-particle optics (52 atoms, 56 k-points, 1 k-point for the optics, 120 empty bands, spin-polarised): 5.4 min on 16 vCPUs (AMD EPYC).", "Together these used 3.9 vCPU-hours."]}}